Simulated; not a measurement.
{"formula": "MgTiNi2Bi2", "space_group": "I-42d", "property": "refractive index and optical absorption", "method": {"name": "r²SCAN by independent particles, moved to HSE06's gap, without excitons, local fields, phonons or spin–orbit coupling", "program": "dft", "known_error": "In our tests on 54 crystals with direct gaps over 1.2 eV, it missed the refractive index measured below the gap by 3% on average, while Abbe numbers were about a quarter too high, and absorption near the edge was often only half the measured."}, "notes": ["If p, d or f levels of Bi form a band edge, spin–orbit coupling mixes them, which can brighten a weak or forbidden transition, though not one that parity forbids.", "The onsets share the error of HSE06's gap. In our tests on eight compounds of Cr, Fe, Co or Ni without moments, HSE06's gap was always wider than the measured one, by 0.5 to 2.3 eV, about as much as it lay above plain r²SCAN's.", "The remaining notes are on the crystal's structure and ground state.", "Without spin–orbit coupling, the gap in r²SCAN of a compound of Pb, Bi or Po can be far wider than the real one, as it is in PbTe and Bi₂Te₃."], "values": {"refractive_index_at_long_wavelengths": 5.06, "electronic_permittivity": 25.6, "refractive_index_at_589_nm": 4.33, "refractive_index_at_589_nm_by_polarisation": {"across c": 4.28, "along c": 4.49}, "birefringence_at_long_wavelengths": 0.019, "birefringence_at_589_nm": 0.205, "abbe_number": null, "onset_of_direct_absorption_at_1_per_μm_eV": 0.79, "onset_above_band_gap_eV": 0.34, "onset_of_direct_absorption_at_10_per_μm_eV": 0.92, "direct_absorption_at_589_nm_per_μm": 56, "efficiency_of_an_ideal_solar_cell_0.5_μm_thick_by_direct_absorption_percent": 9.8}, "structure": {"cell": {"a": 6.1, "c": 12.234}, "sites": [["Mg", "4a", 0, 0, 0], ["Ti", "4b", 0, 0, 0.5], ["Ni", "8d", 0.272, 0.25, 0.125], ["Bi", "8c", 0, 0, 0.2455]], "relaxed_in": "r²SCAN", "starting_structure": "a calculated one from the Open Quantum Materials Database"}, "ground_state": {"method": "r²SCAN", "program": "dft", "energy_above_hull_meV_per_atom": 0, "magnetic_order": "none"}, "notes_on_the_results": {"notes": ["Every transition is moved up by 0.07 eV, which makes the least direct gap 0.47 eV, as in HSE06. The band gap in HSE06 is 0.45 eV, and without phonons nothing is absorbed between the two.", "The transition across r²SCAN's least direct gap, at Γ, is forbidden or nearly so: its Kane energy 2|p|²/m is under 0.01 eV. The first transition at that point whose mean Kane energy is 1 eV or more lies 1.12 eV higher.", "Direct absorption that is under 1 per μm, but can still matter in a thick piece, begins at the least direct gap of 0.47 eV.", "The polarisations' onsets lie close together: their spread, from where one reaches 1 per μm to where all do, is 0.01 eV.", "Up to 7 eV, the mean ε₂, smoothed, has peaks of 25 at 1.5 eV and 17 at 4.0 eV.", "Light of 589 nm lies above the direct gap, so the index there is the real part of a complex one, which we haven't tested and which can change fast with the wavelength. The mean index doesn't rise from 656 nm to 486, where it is 4.53 and 3.98, so it has no Abbe number.", "Sunlight (AM1.5G) offers 66.8 mA/cm² above the band gap of 0.45 eV, of which a film 500 nm thick on a mirror, with no reflection at its front, absorbs 55.6. With only the radiative loss of a perfect absorber with that gap, a film's efficiency would be 9.8%."]}, "run_times": {"this_property": ["HSE06 single point with band energies (12 atoms, 75 k-points, bands at 6 k-points): 65 s on 16 vCPUs (AMD EPYC).", "r²SCAN single point with independent-particle optics, 2 runs (12 atoms, 147 k-points): 34 s (1 k-point for the optics, 45 empty bands) and 10 min (75 empty bands) on 4 vCPUs (AMD EPYC).", "Together these used 61 vCPU-minutes."]}}